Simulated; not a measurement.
{"series": "on amorphous InGaZnO₄ with 6.9 OH per nm²: ZrL₄ binds at O–H and loses L as HL", "what_changes": "the ligand L", "about": "These values are gathered from the members' own records, and the series may have further members that aren't given here. A pair of members is compared in the methods that have both. The methods disagree on it if two put it in opposite orders, each by more than any stated margin, and it's otherwise too close to tell if one is within that margin. Signs are counted likewise. A percentage is null where the mean size is within the margin. Agreement between methods doesn't show that they're right.", "quantities": [{"quantity": "the adsorption energy, in eV", "methods_and_checks": ["Plane-wave PAW DFT on slabs in VASP 6.6.1, with no zero-point terms. A learned potential proposed the structures, r²SCAN+rVV10 converged them, and any other method is a single point on those. This sort of step missed our check against measurements. Against 4 measured apparent activation energies, of silanes with silica's OH and of water with Al–CH₃, with zero-point terms added, r²SCAN+rVV10 was off by 0.27 eV on average (31% of their mean size), and too low in 2. On the same structures the error was 0.26 eV (30%) in HSE06-D3(BJ), 0.28 eV (33%) in rev-vdW-DF2, 0.48 eV (56%) in RPBE. Of 5 differences over 0.3 eV between those cases, r²SCAN+rVV10 had the right sign in 3, and was off by 0.45 eV (55%) on average. One reference was measured in supercritical CO₂, and one is our slope through two measured rates. No barrier of a metal precursor, or on a nitride, was checked. As a rough test of energies, one molecule's ligand exchanges in r²SCAN+rVV10 released this share of a whole cycle's measured heat, which includes the film's condensation: 72% for Al₂O₃. These checks, and any counts of repeated searches, are from calculations in our DFT code, another code. On our DFT code's structures for 81 cases, VASP's barriers and energies differed from that code's by a mean 0.016 eV in r²SCAN+rVV10 (1.4% of their mean size), by 0.009 eV or less in HSE06-D3(BJ) and RPBE (under 1%), and by 0.031 eV in rev-vdW-DF2 (3%). In the 38 quickest of 64 cases that were repeated whole, r²SCAN+rVV10's values differed by a median 0.013 eV (1%). But three of those searches ended with another path or site, and had values up to fourfold, or 1.5 eV, apart. RPBE has no dispersion term, so can put a state that dispersion binds, as it does a large adsorbed molecule, far too high. The methods' agreement is therefore also counted without it."], "members": [{"member": "Cl", "note": "Its own record lists a doubt. In its adsorbed state a bond of the surface's own has already changed. It lies at whichever site of one amorphous patch its own search chose, so a difference from another member can be that of their sites.", "r²SCAN+rVV10": -2.96, "HSE06-D3(BJ)": -3.15, "rev-vdW-DF2": -2.6, "RPBE": -0.96}, {"member": "NEtMe", "note": "Its own record lists a doubt. Its largest rise ends at a product far above its lowest. It lies at whichever site of one amorphous patch its own search chose, so a difference from another member can be that of their sites.", "r²SCAN+rVV10": -2.47, "HSE06-D3(BJ)": -2.39, "rev-vdW-DF2": -2.11, "RPBE": 0.55}, {"member": "NMe₂", "note": "Its own record lists a doubt. Its largest rise ends at a product far above its lowest. It lies at whichever site of one amorphous patch its own search chose, so a difference from another member can be that of their sites.", "r²SCAN+rVV10": -2.82, "HSE06-D3(BJ)": -2.71, "rev-vdW-DF2": -2.42, "RPBE": 0.19}], "agreement": {"margin": 0.03, "all methods but RPBE": {"on_each_member's_sign": {"agree": 3, "disagree": 0}, "on_each_pair's_order": {"agree": 3, "disagree": 0}}, "all methods": {"on_each_member's_sign": {"agree": 1, "disagree": 2}, "on_each_pair's_order": {"agree": 3, "disagree": 0}}, "HSE06-D3(BJ) against r²SCAN+rVV10": {"on_each_member's_sign": {"agree": 3, "disagree": 0}, "on_each_pair's_order": {"agree": 3, "disagree": 0}, "mean_difference": 0.0, "mean_absolute_difference_as_percent_of_the_mean_size": 4.6, "mean_absolute_difference_in_changes_between_members_as_percent_of_their_mean_size": 61.2}, "rev-vdW-DF2 against r²SCAN+rVV10": {"on_each_member's_sign": {"agree": 3, "disagree": 0}, "on_each_pair's_order": {"agree": 3, "disagree": 0}, "mean_difference": 0.373, "mean_absolute_difference_as_percent_of_the_mean_size": 13.6, "mean_absolute_difference_in_changes_between_members_as_percent_of_their_mean_size": 8.2}, "RPBE against r²SCAN+rVV10": {"on_each_member's_sign": {"agree": 1, "disagree": 2}, "on_each_pair's_order": {"agree": 3, "disagree": 0}, "mean_difference": 2.68, "mean_absolute_difference_as_percent_of_the_mean_size": 97.3, "mean_absolute_difference_in_changes_between_members_as_percent_of_their_mean_size": 208.2}}}, {"quantity": "the reaction energy, in eV"}]}